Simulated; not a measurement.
{"material": "amorphous Si₆₀N₄₀ at 2.467 g/cm³", "nominal_atomic_percent": {"N": 40.0, "Si": 60.0}, "how_its_cells_were_made": "Learned potentials (NEPs) cooled 6 melts of about 100 atoms (starting temperature 3400 to 3800 K) at 6.2 to 25 K/ps, at the stated density. Of several coolings of each, the amorphous one of lowest energy was annealed by the learned potential PET-MAD. The amorphous ones were 6 from NEP89. VASP, in r²SCAN+rVV10 without spin, then relaxed each glass's atoms at 0 K. Springs hindered gas molecules from forming while it was hot. The density is an input. So fast a quench leaves far more dangling bonds than a real film has, and the composition may really crystallise or unmix.", "cell": "Number 3 of 6. One cell's values scatter about the glass's.", "atoms_in_the_cell": {"N": 40, "Si": 60}, "structure": {"method": "A learned potential's quench, last relaxed in r²SCAN+rVV10 by our DFT code.", "cubic_cell_side_angstrom": 11.476, "positions_angstrom": {"N": [[7.03, 6.67, 0.11], [9.06, 7.27, 2.09], [3.61, 1.29, 10.04], [3.41, 6.12, 10.93], [0.2, 6.76, 1.31], [3.9, 3.96, 8.97], [11.06, 1.32, 9.5], [10.25, 3.45, 5.46], [6.19, 2.16, 10.2], [5.12, 1.92, 1.59], [10.85, 9.9, 9.82], [9.07, 4.93, 0.62], [11.21, 3.81, 8.04], [11.31, 0.71, 2.48], [9.48, 3.26, 2.77], [10.88, 2.68, 0.45], [10.55, 5.8, 3.98], [5.55, 6.16, 9.16], [1.51, 3.14, 10.13], [9.73, 7.46, 10.92], [2.15, 10.59, 2.67], [4.79, 9.34, 2.94], [5.01, 6.75, 1.84], [1.82, 5.67, 8.64], [0.98, 7.68, 10.4], [2.36, 10.06, 10.02], [6.99, 4.75, 2.41], [5.63, 10.95, 9.73], [7.66, 2.45, 0.73], [4.06, 10.75, 0.58], [9.11, 3.26, 9.85], [11.2, 5.14, 10.46], [9.18, 1.79, 7.44], [5.44, 4.4, 0.08], [4.9, 8.44, 10.82], [10.92, 0.66, 5.46], [1.47, 0.67, 0.18], [0.61, 8.19, 3.29], [2.82, 8.28, 1.32], [0.52, 9.64, 0.81]], "Si": [[7.85, 8.25, 6.38], [5.3, 1.4, 3.13], [8.28, 3.87, 1.69], [10.67, 6.97, 2.73], [2.32, 1.89, 7.01], [6.32, 7.37, 10.13], [8.46, 0.42, 8.43], [8.13, 0.89, 1.76], [2.36, 6.9, 9.72], [9.58, 4.34, 4.16], [6.57, 10.39, 8.31], [10.69, 11.25, 8.73], [2.92, 0.01, 10.93], [4.59, 5.03, 10.14], [5.26, 10.61, 4.06], [8.68, 6.62, 0.52], [3.55, 8.89, 9.4], [10.16, 2.59, 8.62], [5.92, 2.61, 5.02], [1.14, 8.19, 1.6], [5.51, 10.13, 11.26], [7.26, 10.42, 5.27], [10.07, 4.02, 11.09], [10.12, 8.55, 6.11], [3.94, 10.57, 5.98], [6.08, 5.58, 1.18], [3.97, 7.31, 0.57], [0.05, 4.28, 6.39], [0.83, 9.4, 10.58], [7.81, 8.51, 8.74], [0.53, 1.9, 10.84], [8.0, 8.59, 2.54], [4.63, 1.25, 6.88], [7.14, 4.74, 4.24], [0.93, 11.2, 1.54], [0.57, 0.09, 6.74], [5.7, 7.84, 3.08], [7.76, 10.15, 0.68], [4.94, 6.57, 7.47], [0.76, 4.48, 9.28], [11.26, 6.7, 11.12], [9.38, 9.07, 10.33], [7.76, 1.14, 4.49], [2.83, 2.58, 9.18], [7.92, 2.06, 10.29], [6.21, 6.74, 5.3], [3.48, 9.79, 1.91], [5.17, 1.08, 9.31], [11.16, 6.49, 5.56], [3.14, 4.96, 7.63], [4.82, 9.04, 7.46], [5.85, 2.72, 0.35], [1.76, 7.45, 4.83], [9.67, 1.84, 5.77], [10.23, 1.91, 1.86], [2.29, 3.87, 5.67], [1.13, 9.84, 3.93], [1.78, 9.62, 6.13], [9.19, 9.65, 4.2], [10.84, 11.28, 3.94]]}}, "density": {"method": "It's an input.", "g_per_cm3": 2.47}, "pressure": {"method": "The static pressure at that density, in r²SCAN+rVV10 by our DFT code.", "known_error": "It was within 1.5 GPa of VASP's in 19 films. It depends on the quench, and isn't a prediction of a deposited film's stress.", "gpa": -2.6}, "thermal_conductivity": {"method": "Calculated by the harmonic theory of Allen and Feldman, in r²SCAN+rVV10 without spin, by our plane-wave PAW DFT code. That relaxed the cell's atoms again at its volume, to 0.003 eV/Å, and found its force constants by perturbation theory, at 500 eV and the k-point (¼, ¼, ¼). They were interpolated to 4×4×4 wavevectors, with the long-ranged forces of the Born charges. A mode's diffusivity sums its couplings to the others by the heat flux, and we gave that sum's delta function a Gaussian's standard deviation of 1.4 meV, which is four spacings of the lower half of the modes. The modes have Bose–Einstein statistics, and the structure is frozen at every temperature. Anharmonicity, the long free paths of sound waves, any electrons' heat and a film's interfaces are left out.", "known_error": "It failed its check, and can read far too low. For 17 films of silicon nitride, silicon and carbon at room temperature, it gave a median 0.7 of the measured value, and 0.4 to 1.0 for eight in ten. It told them apart no better than one constant does. Hydrogenated silicon came out at a third of the measured value, and a bulk diamond-like carbon at under a tenth. Three carbon films read 0.8 to 1.5 at room temperature, and 0.4 to 0.9 at 100 K.", "cautions": ["Some of these results are doubtful; see the notes after them."], "at_300_k_w_per_m_k": 0.821, "along_x_y_and_z_at_300_k_w_per_m_k": [0.838, 0.958, 0.668], "by_temperature_w_per_m_k": {"100 K": 0.386, "150 K": 0.562, "200 K": 0.681, "250 K": 0.763, "300 K": 0.821, "400 K": 0.895, "500 K": 0.938, "600 K": 0.965}, "notes_on_the_results": {"cautions": ["In this cell, halving or doubling the Gaussian changes the value at 100 K by 15%."]}}, "dielectric_response": {"method": "Perturbation theory in r²SCAN+rVV10 by our DFT code, on a shifted 2×2×2 mesh, with the ions' part from the harmonic modes at Γ. One soft mode can dominate that part in a cell.", "known_error": "These weren't checked against measurements, and defect levels in a quenched cell's gap can inflate them. In 16 cells the electronic constant was a median 7% above that of a method in VASP, and the static one 11%.", "electronic_dielectric_constant": 8.35, "static_dielectric_constant": 11.7, "mean_born_charges_e": {"N": -2.94, "Si": 1.96}}, "run_times": ["r²SCAN+rVV10 relaxation, perturbation theory with a field and Allen–Feldman sums in our DFT code (100 atoms): 735 s on 16 vCPUs (AMD EPYC)."]}